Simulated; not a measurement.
{"formula": "PtRh5Se8", "space_group": "F-43m", "property": "plasma frequency and Fermi velocity", "method": {"name": "r²SCAN", "program": "The DFT code and BoltzTraP2 26.3.1", "known_error": "In our tests on 28 metals, its plasma frequencies missed the measured ones by 13% in the median and were mostly too high, most of all in the magnets Fe and FeSn, at 1.7 and 2.6 times the measured."}, "notes": ["BoltzTraP2 interpolated the bands from 455 irreducible k-points. The sums over the Fermi surface are at 300 K, without spin–orbit coupling. The plasma frequency is Drude's, unscreened. All electrons are taken to have one mean free path λ, which isn't calculated. Correlations that make electrons heavier are left out."], "values": {"plasma_frequency_eV": 2.36, "rms_fermi_velocity_1e5_m_per_s": 2.43, "resistivity_times_mean_free_path_1e-16_ohm_m2": 25.1}, "structure": {"cell": {"a": 10.339}, "sites": [["Pt", "4a", 0, 0, 0], ["Rh", "4c", 0.25, 0.25, 0.25], ["Rh", "16e", 0.6252, 0.6252, 0.6252], ["Se", "16e", 0.3835, 0.3835, 0.3835], ["Se", "16e", 0.8646, 0.8646, 0.8646]], "relaxed_in": "r²SCAN", "starting_structure": "a calculated one from the Alexandria database"}, "ground_state": {"method": "r²SCAN", "program": "dft", "energy_above_hull_meV_per_atom": 47, "magnetic_order": "none"}, "notes_on_the_results": {"notes": ["On their own k-mesh, these sums have 0.71 states per eV and atom at the Fermi level."]}, "run_times": {"this_property": ["r²SCAN single point with band energies, 2 runs (14 atoms, 6×6×6 k-mesh): 19 s (bands at 20 k-points) and 22 s (bands at 35 k-points) on 4 vCPUs (AMD EPYC).", "r²SCAN single point with band energies, 7 runs (14 atoms, 6×6×6 k-mesh): from 14 s (bands at 84 k-points) to 64 s (bands at 320 k-points) on 16 vCPUs, summing to 5.8 min.", "BoltzTraP2, band interpolation and Boltzmann transport, 5 runs (14 atoms): from 2 s (7 bands, 35 irreducible k-points) to 6 s (7 bands, 455 irreducible k-points) on 4 vCPUs (AMD EPYC), summing to 18 s.", "Together these used 97 vCPU-minutes."]}}